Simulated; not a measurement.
{"formula": "BaNi2Sn2", "space_group": "C2/m", "property": "optical response and colour of a metal", "method": {"name": "r²SCAN", "program": "dft", "known_error": "In our tests on 21 metals, its reflectance near 633 nm missed the measured one by 4 percentage points in the median, but by 19 to 28 in copper, TiN and AuAl₂, and in an earlier test by 38 in VN."}, "notes": ["The spectrum is that of independent particles, without local fields or spin–orbit coupling. The free electrons' damping isn't calculated, but taken as 0.1 eV. The transitions between bands are smeared by 0.1 eV, and their lifetimes, which would smooth peaks and dips, are left out.", "A reflectance is a flat surface's at normal incidence, and the colour is that of its mirror reflection in daylight. They and ε are means over polarisations. The film is free-standing and has that mean ε, and the sunlight is AM1.5G. The sphere is far smaller than the wavelength, and a value for a range is a mean over photon energy.", "The lowest plasmon is taken as the first energy at which ε₁ rises through zero with an ε₂ under 2, or under 5 if that zero is sharp. The strongest peak of energy loss can lie far higher. Over 8 eV ε₁ often grazes zero, so the plasmon can be many eV wide, and another zero could have counted. Its energy hasn't been tested against measurement."], "structure": {"cell": {"a": 6.332, "b": 6.634, "c": 6.158, "beta": 115.34}, "sites": [["Ba", "2a", 0, 0, 0], ["Ni", "4h", 0, 0.1959, 0.5], ["Sn", "4i", 0.3756, 0, 0.6773]], "relaxed_in": "r²SCAN", "starting_structure": "a calculated one from the Alexandria database"}, "values": {"unscreened_plasma_energy_of_free_electrons_eV": 3.6, "least_unscreened_plasma_energy_over_polarisations_eV": 3.46, "polarisation_of_plasmon_and_onset": "none, as they are those of the mean ε", "lowest_plasmon_eV": 11.56, "interband_onset_eV": null, "reflectance_percent": {"450 nm": 36, "550 nm": 48, "633 nm": 50, "650 nm": 51}, "permittivity_at_633_nm": {"ε1": -2.9, "ε2": 12}, "interband_ε2": {"0.5 eV": 39, "0.75 eV": 30, "1 eV": 26, "1.25 eV": 29, "1.5 eV": 23, "2 eV": 11, "3 eV": 7.9, "5 eV": 6.2}, "plasmonic_quality_−ε1/ε2_at_633_nm": 0.25, "colour_CIELAB": {"L*": 74, "a*": 0, "b*": 13, "C*": 13}, "sunlight_absorbed_by_an_opaque_piece_percent": 47, "daylight_through_a_10_nm_film_percent": 41, "width_of_hyperbolic_range_eV": 0.0, "absorption_of_a_small_sphere_in_water_um2_per_um3": {"400 to 700 nm": 24, "700 to 1350 nm": 7.0}, "mean_interband_ε2_from_800_to_2500_nm": 29}, "ground_state": {"method": "r²SCAN", "program": "dft", "energy_above_hull_meV_per_atom": 37, "magnetic_order": "none"}, "notes_on_the_results": {"notes": ["The free electrons' plasma energy is 3.60 eV (3.8 at 53° from c, 3.5 at 27° from a and 3.5 along b). The mean ε₁ first rises through zero at 0.99 eV, but with an ε₂ of 28 that is too damped to count as a plasmon. The lowest zero that is sharp, or has little loss, is the plasmon at 11.56 eV.", "Up to 8 eV, the mean ε₂ of the transitions between bands has a local peak of 9.5 at 4.2 eV. It is already over 1 at 0.3 eV, the lowest energy that is looked at, so no onset is given. A clear window, in which it stays under 1 just above the plasmon, is looked for only where the plasmon lies under 5 eV.", "At 633 nm, by axis, ε is −7.5 + 13i at 23° from a, −3.4 + 12i along b and 2.2 + 9.9i at 48° from c. Depending on the polarisation, the reflectance runs from 38 to 61%, a contrast of 22 points by the unrounded values.", "The absorption of a small sphere of it in water has no strong, clear peak between 0.5 and 5 eV, but rises to 71 μm² per μm³ by 5 eV. The sphere's plasmon needs ε₁ near −3.5 and a small ε₂.", "From 1.77 eV to 3.40 eV, ε₁ is negative for one polarisation and positive for another, and that is the widest of several such stretches. But to count as hyperbolic it has to be larger in size than ε₂ in both, and no such range is 0.05 eV wide. Within that stretch it comes nearest at 2.00 eV, where ε is −7.0 + 13i at 21° from a and 2.3 + 10i at 47° from c."]}, "run_times": {"this_property": ["r²SCAN single point with independent-particle optics (5 atoms, 512 k-points, 256-point k-mesh for the optics, 88 bands, k·p interpolation between the k-points): 85 s on 4 vCPUs (AMD EPYC)."]}}